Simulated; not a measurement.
{"formula": "Ti2ON2", "space_group": "P1", "property": "spin–orbit splittings at the band edges", "method": {"name": "r²SCAN with spin–orbit coupling", "program": "dft", "known_error": "In our tests on 11 semiconductors with no atom heavier than tellurium, r²SCAN's split-off energies were typically 5% under the measured ones (in Carrier and Wei, arXiv:cond-mat/0403409), while its gaps are usually too narrow, and its spin splittings have had only one test against measurement (Sakano et al., arXiv:1205.3005)."}, "notes": ["The bands, and so the gap, were made self-consistent with spin–orbit coupling, with no atom moved.", "Coordinates of k are in the reciprocal axes of the conventional cell.", "The remaining notes are on the crystal's structure and ground state.", "The gap in r²SCAN is typically 20 to 30% too narrow, by our tests."], "caution": "The crystal's structure or ground state is in some doubt; see the notes after the results.", "structure": {"cell": {"a": 8.163, "b": 8.16, "c": 8.164, "alpha": 109.48, "beta": 109.38, "gamma": 109.48}, "sites": [["Ti", "1a", 0, 0, 0], ["Ti", "1a", 0.0029, 0.5014, 0.4905], ["Ti", "1a", 0.0458, 0.8, 0.3292], ["Ti", "1a", 0.2162, 0.749, 0.0473], ["Ti", "1a", 0.2501, 0.5346, 0.2807], ["Ti", "1a", 0.2568, 0.0363, 0.7674], ["Ti", "1a", 0.289, 0.3364, 0.5286], ["Ti", "1a", 0.4625, 0.2825, 0.2281], ["Ti", "1a", 0.5016, 0.5753, 0.0639], ["Ti", "1a", 0.5055, 0.0802, 0.5754], ["Ti", "1a", 0.5449, 0.7891, 0.8224], ["Ti", "1a", 0.7057, 0.2402, 0.0259], ["Ti", "1a", 0.7513, 0.5372, 0.7935], ["Ti", "1a", 0.7653, 0.0527, 0.2964], ["Ti", "1a", 0.7907, 0.8293, 0.5219], ["Ti", "1a", 0.9626, 0.2914, 0.7444], ["O", "1a", 0.0227, 0.0837, 0.7922], ["O", "1a", 0.2661, -0.0004, 0.0188], ["O", "1a", 0.4721, 0.8138, 0.0403], ["O", "1a", 0.5289, 0.3085, 0.5094], ["O", "1a", 0.5287, 0.5813, 0.3365], ["O", "1a", 0.7401, 0.7625, 0.7272], ["O", "1a", 0.9803, 0.4957, 0.2324], ["O", "1a", 0.9812, 0.5431, 0.7361], ["N", "1a", 0.0183, 0.7648, 0.5567], ["N", "1a", 0.028, 0.2658, 0.518], ["N", "1a", 0.2068, 0.2648, 0.2406], ["N", "1a", 0.213, 0.4903, 0.0058], ["N", "1a", 0.2429, 0.0795, 0.5471], ["N", "1a", 0.2921, 0.5911, 0.5544], ["N", "1a", 0.3017, 0.8137, 0.3179], ["N", "1a", 0.4776, 0.9911, 0.7707], ["N", "1a", 0.483, 0.3134, 0.0091], ["N", "1a", 0.5215, 0.5344, 0.8228], ["N", "1a", 0.7058, 0.0287, 0.5096], ["N", "1a", 0.7123, 0.2758, 0.2925], ["N", "1a", 0.7642, 0.3199, 0.8344], ["N", "1a", 0.7863, 0.7991, 0.2686], ["N", "1a", 0.7993, 0.045, 0.052], ["N", "1a", 0.9778, 0.7759, 0.0514]], "relaxed_in": "r²SCAN", "starting_structure": "a calculated one from the Materials Project"}, "values": {"r²SCAN_gap_without_the_coupling_eV": 1.28, "r²SCAN_gap_with_the_coupling_eV": 1.28, "valence_top_at": "near k = (0.08, 0.12, −0.13)", "conduction_bottom_at": "Γ", "valence_spin_splitting_meV": 5, "conduction_spin_splitting_meV": 0, "conduction_spin_splitting_coefficient_α_eV_Å": "under 0.05"}, "ground_state": {"method": "r²SCAN", "program": "dft", "energy_above_hull_meV_per_atom": 66, "magnetic_order": "none"}, "notes_on_the_results": {"notes": ["Without the coupling, neither edge is a threefold level that lies clear of the other bands, so no split-off energy is given.", "Spins at the valence edge: the band's two branches lie 5.0 meV apart. The edge lies 0.142 Å⁻¹ from Γ, where time reversal makes them meet, and 7.2 meV higher than the band there. That is more than the splitting, so the edge has been moved by something else, and no linear coefficient describes it.", "Spins at the conduction edge: the band's two branches lie within 1 meV of each other. Near Γ they have no splitting that is linear in k, or one with a coefficient under 0.05 eV Å. The fit gives about 0.006, which is too small to be resolved here.", "The remaining notes are on the crystal's structure and ground state.", "Another structure of this formula, one from the Materials Project in space group P1 too but with its atoms arranged differently, lies 7 meV per atom below the crystal."]}, "run_times": {"this_property": ["r²SCAN+SOC single point with band energies (40 atoms, 3×3×3 k-mesh, with a search for the band edges over many further k-points): 4.5 min on 16 vCPUs (Intel Xeon)."]}}